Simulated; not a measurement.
{"formula": "Fe3Co", "space_group": "P4/mmm", "property": "Raman spectrum", "method": {"name": "harmonic modes at Γ, from force constants by displacements in r²SCAN", "program": "The DFT code, with our own scripts for the modes and their symmetries", "known_error": "In our tests on 8 metals, half of 23 measured Raman lines were met within 2.1%, but three were 13 to 15% off."}, "notes": ["Scattering by magnons is left out.", "The k-points can move a metal's low modes far: in our tests a denser mesh raised one by half in one metal, and made a large imaginary one real in another.", "The remaining notes are on the crystal's structure and ground state.", "r²SCAN puts the magnetic metals Cr, Fe and Co too low in energy beside many of their compounds, so one that has been made can seem unstable, most of all where that element is among its competing phases.", "r²SCAN can give a metal moments that are too large, or that the real one lacks, and can choose the wrong order."], "values": {"lines_allowed_by_symmetry": 0, "strongest_line_cm-1": null, "strongest_line_percent_of_area": null, "strongest_line_efficiency_1e-9_per_cm_per_sr": 0, "total_efficiency_1e-9_per_cm_per_sr": 0, "lines": [], "optical_modes_by_where_symmetry_allows_them": {"infrared": "2A2u + 3Eu", "neither Raman nor infrared": "B2u"}}, "structure": {"cell": {"a": 4.022, "c": 2.834}, "sites": [["Fe", "1a", 0, 0, 0], ["Fe", "2e", 0, 0.5, 0.5], ["Co", "1c", 0.5, 0.5, 0]], "relaxed_in": "r²SCAN", "starting_structure": "a calculated one from the Materials Project"}, "ground_state": {"method": "r²SCAN", "program": "dft", "energy_above_hull_meV_per_atom": 5, "magnetic_order": "ferromagnetic"}, "notes_on_the_results": {"notes": ["There is no first-order Raman line. Weaker scattering by pairs of phonons isn't calculated.", "A separate calculation of its harmonic spectrum, by frozen waves, found no imaginary mode at its own wavevectors."]}, "run_times": {"this_property": ["r²SCAN finite-difference Γ-point phonons with their ground state (4 atoms, 4,096 k-points, spin-polarised): 3.8 min on 16 vCPUs (AMD EPYC)."]}}